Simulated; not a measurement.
{"formula": "ErWO4Br", "space_group": "P-1", "property": "electric field gradients and quadrupole couplings", "method": {"name": "r²SCAN", "program": "our DFT code", "known_error": "In our tests on 74 crystals, 83 quadrupole couplings of various elements lay typically 10% from the measured ones, and within 25% four times in five, though small ones can be far off."}, "notes": ["The gradients are for atoms at rest. Vzz is the tensor's principal value of largest size. A coupling is the size of eQVzz/h, for the isotope's tabulated quadrupole moment Q (Stone, IAEA, INDC(NDS)-0833, 2021). A site's number counts its element's sites in the structure's order.", "Spin–orbit coupling is left out, which can move the gradients at and beside W. In our tests it moved some heavy elements' by next to nothing, and Bi's in Bi₂Se₃ by over half.", "We haven't compared a gradient at W1 and W2 with measurement, so the known error doesn't cover it.", "Any hyperfine field from the 4f moments of Er is left out.", "The remaining notes are on the crystal's structure and ground state.", "Er is calculated as trivalent, with its 4f electrons held in the core, so their moment and levels are left out. Its PAW file is pslibrary's, regenerated with an added f projector that was set by agreement with VASP.", "The gap in r²SCAN is usually too narrow, but the 4f levels that are left out, above all Pr's and Tb's, can really lie inside a wide gap, and make the real one narrower still.", "The ground state's values with spin–orbit coupling are our DFT code's without it, plus the changes that VASP finds in r²SCAN, since our DFT code can't add it with our PAW files that hold 4f electrons in the core."], "caution": "Some of these results are doubtful; see the notes after them.", "structure": {"cell": {"a": 6.923, "b": 7.189, "c": 10.793, "alpha": 102.31, "beta": 108.38, "gamma": 95.24}, "sites": [["Er", "2i", 0.1238, 0.3349, 0.235], ["Er", "2i", 0.1688, 0.0991, 0.7316], ["W", "2i", 0.2239, 0.8169, 0.133], ["W", "2i", 0.2675, 0.584, 0.6254], ["O", "2i", 0.0906, 0.0091, 0.1858], ["O", "2i", 0.1504, 0.7372, 0.9561], ["O", "2i", 0.1515, 0.6262, 0.1983], ["O", "2i", 0.1575, 0.7782, 0.704], ["O", "2i", 0.1604, 0.5006, 0.4462], ["O", "2i", 0.2295, 0.3906, 0.697], ["O", "2i", 0.4648, 0.3476, 0.3332], ["O", "2i", 0.4937, 0.8922, 0.2034], ["Br", "2i", 0.2354, 0.9866, 0.4786], ["Br", "2i", 0.313, 0.2771, 0.0165]], "relaxed_in": "r²SCAN", "starting_structure": "a calculated one from the Materials Project"}, "values": {"sites": {"Er1": {"Vzz_1e21_V_per_m2": null}, "Er2": {"Vzz_1e21_V_per_m2": null}, "W1": {"Vzz_1e21_V_per_m2": 10.8, "asymmetry": 0.55}, "W2": {"Vzz_1e21_V_per_m2": -15.1, "asymmetry": 0.35}, "O1": {"Vzz_1e21_V_per_m2": -3.69, "asymmetry": 0.86, "isotope": "17O", "quadrupole_coupling_size_MHz": 2.29, "highest_NQR_line_MHz": 0.618}, "O2": {"Vzz_1e21_V_per_m2": 2.09, "asymmetry": 0.64, "isotope": "17O", "quadrupole_coupling_size_MHz": 1.29, "highest_NQR_line_MHz": 0.363}, "O3": {"Vzz_1e21_V_per_m2": -2.93, "asymmetry": 0.63, "isotope": "17O", "quadrupole_coupling_size_MHz": 1.81, "highest_NQR_line_MHz": 0.51}, "O4": {"Vzz_1e21_V_per_m2": 3.5, "asymmetry": 0.65, "isotope": "17O", "quadrupole_coupling_size_MHz": 2.17, "highest_NQR_line_MHz": 0.608}, "O5": {"Vzz_1e21_V_per_m2": 2.86, "asymmetry": 0.54, "isotope": "17O", "quadrupole_coupling_size_MHz": 1.77, "highest_NQR_line_MHz": 0.505}, "O6": {"Vzz_1e21_V_per_m2": 2.63, "asymmetry": 0.64, "isotope": "17O", "quadrupole_coupling_size_MHz": 1.63, "highest_NQR_line_MHz": 0.456}, "O7": {"Vzz_1e21_V_per_m2": 2.22, "asymmetry": 0.62, "isotope": "17O", "quadrupole_coupling_size_MHz": 1.37, "highest_NQR_line_MHz": 0.387}, "O8": {"Vzz_1e21_V_per_m2": 2.6, "asymmetry": 0.81, "isotope": "17O", "quadrupole_coupling_size_MHz": 1.61, "highest_NQR_line_MHz": 0.438}, "Br1": {"Vzz_1e21_V_per_m2": 8.56, "asymmetry": 0.29, "Vzz_axis": "at 36° to its shortest bond (to Er)", "isotope": "79Br", "quadrupole_coupling_size_MHz": 63.9, "highest_NQR_line_MHz": 32.4}, "Br2": {"Vzz_1e21_V_per_m2": 12.8, "asymmetry": 0.19, "Vzz_axis": "at 18° to its shortest bond (to Er)", "isotope": "79Br", "quadrupole_coupling_size_MHz": 95.3, "highest_NQR_line_MHz": 47.9}}}, "ground_state": {"method": "r²SCAN", "program": "our DFT code", "energy_above_hull_meV_per_atom": 0, "magnetic_order_without_4f_moments": "none"}, "notes_on_the_results": {"notes": ["In 10²¹ V/m², Vzz comes out as −15.8 (asymmetry 0.89) at Er1 and −16.9 (asymmetry 0.74) at Er2. That isn't given as a value, since the 4f electrons are frozen as a round shell, which leaves out their own gradient.", "By Löwdin's projections, Br1's p orbital along the axis of Vzz holds 1.76 electrons, and the two across it 1.85 each on average; Br2's p orbital along the axis of Vzz holds 1.74 electrons, and the two across it 1.88 each on average. These counts move charge from anions to cations, so they compare only between sites with like neighbours, and to about 0.03 electron. In our tests an imbalance of under 0.2 electron followed the gradient poorly.", "Where the asymmetry is near 1, Vzz's sign and axis say little."]}, "run_times": {"this_property": ["Our DFT code, r²SCAN single point with electric field gradients (28 atoms, 84 k-points): 27 s on 16 vCPUs (AMD EPYC).", "Our DFT code, r²SCAN single point (28 atoms, 84 k-points): 40 s on 16 vCPUs (AMD EPYC).", "Together these used 18 vCPU-minutes."]}}